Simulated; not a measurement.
{"formula": "Ce5Al", "space_group": "P6/mmm", "property": "electric field gradients and quadrupole couplings", "method": {"name": "r²SCAN", "program": "dft", "known_error": "In our tests on 74 crystals, none a known magnet or with a U, 83 quadrupole couplings lay typically 10% from the measured ones, but small ones can be far off, and in four salts with nearly degenerate d orbitals Fe's Mössbauer splittings were mostly 1.6 to 3 times too large."}, "notes": ["The gradients are for atoms at rest. Vzz is the tensor's principal value of largest size. A coupling is the size of eQVzz/h, for the isotope's tabulated quadrupole moment Q (Stone, IAEA, INDC(NDS)-0833, 2021). A site's number counts its element's sites in the structure's order.", "Spin–orbit coupling is left out, which can move the gradients at and beside Ce. In our tests it moved some heavy elements' by next to nothing, and Bi's in Bi₂Se₃ by over half.", "The remaining notes are on the crystal's structure and ground state.", "r²SCAN leaves the 4f electron of trivalent Ce at the Fermi level, which can make an insulator a metal. A partly filled 4f shell has several states in r²SCAN, and a calculation can end in one that is up to 0.1 eV per atom above the lowest.", "r²SCAN can give a metal moments that are too large, or that the real one lacks, and can choose the wrong order."], "caution": "Some of these results are doubtful; see the notes after them.", "structure": {"cell": {"a": 5.17, "c": 6.759}, "sites": [["Ce", "1a", 0, 0, 0], ["Ce", "4h", "1/3", "2/3", 0.2836], ["Al", "1b", 0, 0, 0.5]], "relaxed_in": "r²SCAN", "starting_structure": "a calculated one from the Alexandria database"}, "values": {"sites": {"Ce1": {"Vzz_1e21_V_per_m2": null}, "Ce2": {"Vzz_1e21_V_per_m2": null}, "Al": {"Vzz_1e21_V_per_m2": 0.02}}}, "ground_state": {"method": "r²SCAN", "program": "dft", "energy_above_hull_meV_per_atom": 19, "magnetic_order": "antiferromagnetic"}, "notes_on_the_results": {"notes": ["In 10²¹ V/m², Vzz comes out as −10.8 (asymmetry 0.00) at Ce1 and +2.33 (asymmetry 0.00) at Ce2. That isn't given as a value, since the f shell may be partly filled, and this calculation can't be relied on for which of its orbitals are filled.", "By Löwdin's projections, Al's p orbital along the axis of Vzz holds 0.72 electrons, and the two across it 0.68 each on average. These counts move charge from anions to cations, so they compare only between sites with like neighbours, and to about 0.03 electron. In our tests an imbalance of under 0.2 electron followed the gradient poorly.", "At Al the asymmetry comes out as 0.00, with Vzz along c (towards a neighbouring Ce), and 27Al's coupling and highest NQR line as 0.069 and 0.021 MHz. Only Vzz is given as a value, and it shows only that the gradient is near zero, since in a metal so small a one may be mostly the k-mesh's noise.", "The gradients are those of the magnetic state, whose order, uneven filling of the orbitals or slight distortion can give a site a gradient or an asymmetry that the structure's symmetry forbids. Where it makes a site's atoms differ, the largest is given. Vzz runs from +1.39 to +2.33 at Ce2. An NQR line leaves out the hyperfine field of that order, which would split it.", "The remaining notes are on the crystal's structure and ground state.", "In its magnetic order, a distortion shifts atoms by up to 0.02 Å, which is averaged out in the structure that is given."]}, "run_times": {"this_property": ["r²SCAN single point with electric field gradients, 2 runs (12 atoms, spin-polarised): 46 s (400 k-points) and 2.0 min (720 k-points) on 16 vCPUs.", "r²SCAN single point (12 atoms, 400 k-points, spin-polarised): 82 s on 16 vCPUs (Intel Xeon).", "Together these used 67 vCPU-minutes."]}}